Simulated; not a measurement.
{"reaction": "[Pt(H₂O)₄]²⁺ + NO₃⁻ ⇌ [Pt(NO₃)(H₂O)₃]⁺ + H₂O", "what": "Binding of NO₃⁻, to give Pt(II) with 1 × nitrate, at a net charge of +1", "ligand": {"name": "nitrate", "as_a_neutral_molecule": "HNO₃", "SMILES_without_its_movable_protons,_and_with_its_donors_numbered": "[O-:1][N+]([O-:2])=[O:3]"}, "about": "An equilibrium in water at 25 °C and infinite dilution, of the sort that decides what wet etches, cleans and polishes dissolve and keep in solution. A complex here has one central atom, and is given in its lowest form found, with whatever number of bound waters that has. Ions and ligands are crossed to fill series, so many of these species would really precipitate, polymerise or react further, or form too slowly to be seen, and none of that is considered.", "series": ["Binding of NO₃⁻, to give M(II) with 1 × nitrate, at a net charge of +1", "Binding of L, with a charge of −1, to give Pt(II) with 1 × L, at a net charge of +1", "Binding of NO₃⁻, to give Pt(II) with n × nitrate, at a net charge of +2 − n"], "method": {"solvent": "There are two models of the water, both inside a continuum. The fuller one gives each solute 12 explicit outer waters, beyond any that are bound to its centre. The other has no outer waters. The continuum has no hydrogen bonds, and hydrates small or highly charged ions too weakly, so without outer waters a reaction that neutralises charge is often too favourable by many powers of ten.", "structures": "The learned potential OrbMol-v2, with a cheap continuum and corrections from DFT, searched the number of bound waters, the donors, the protons' places, the shape and the conformation. The lowest forms were then relaxed in B3LYP-D4 by PySCF, in C-PCM water with SMD's radii, with def2-SVP on H to F, def2-TZVP on heavier atoms (less the main groups' f functions), and diffuse functions on N, chalcogens and halogens. They were ranked by their free energy in ωB97M-V, the main method, less 8 kJ/mol for each bound water, which is our estimate of its gain from outer waters. The lowest was given outer waters, as were any close second and any likely form with one or two more bound waters, which may last only among outer ones. The lowest of those was then taken, by that method and the potential's vibrations, or by DFT's own where those were in doubt. It's used in every method. The model with no outer waters uses the form from which that cluster was begun, which needn't be its own lowest. Except under its clusters, a species is described below as it is with no outer waters.", "outer_waters": "The learned potential searched about 250 arrangements of the outer waters on that form, and B3LYP-D4 relaxed the whole of the likeliest cluster in which the solute keeps its protons and ligands. Its vibrations are from one-sided differences of DFT's forces, less the potential's estimate of their anharmonic error. A solute X has the chemical potential of X(H₂O)₁₂, less that of (H₂O)₁₂ at a twelfth of the liquid's concentration. One minimum so stands for the liquid's many arrangements. Bound waters may come off as it relaxes, which leaves more than 12 outer ones, and those further ones are subtracted at water's own chemical potential. The solute's conformation isn't searched again among the waters, so it may keep an inner hydrogen bond that they would really open. A free ligand, or an ion with only water's ligands, usually has the mean of two or three independent searches. Any CCSD(T) value with outer waters is ωB97M-V's, plus what CCSD(T) changes in the reaction without them, in which each proton is for this counted as H₃O⁺ less H₂O. There is none if a species has another form among the waters.", "free_energies": "All methods share the terms for nuclear motion: a rigid rotor with B3LYP-D4's unscaled harmonic vibrations, from differences of its forces, with Grimme's free-rotor entropy for modes under about 100 cm⁻¹. Small imaginary wavenumbers, which waters' nearly free turns often give, count as real. The terms include the spin's multiplicity and the symmetry number, which for a complex and its clusters is that of its donors on the nearest ideal polyhedron, halved if it's chiral and its ligand isn't. A linear complex has the whole molecule's, if that is larger. Other forms, conformers and orbital degeneracy aren't counted. Solutes are at 1 mol/L, and water is the pure liquid.", "energies": "Final energies are single points by PySCF, in the def2-TZVPD basis with density fitting, in SMD's continuum of water at 25 °C, with SMD18's radii for Br and I and at least 2 Å for each metal. Elements past Kr have def2's scalar-relativistic core potentials, and there is no other relativity, no spin–orbit coupling and no counterpoise correction. The second continuum is C-PCM, with 1.2 times the van der Waals radii (1.32 Å for H, and at least 2.4 Å for metals) and no surface tensions. The values in a vacuum are on the same structures. There most ions with two or more negative charges don't bind their last electrons, which only the basis holds in. CCSD(T) is a composite estimate of its basis limit in a vacuum, with ωB97M-V's solvation energy added: Hartree–Fock in quadruple zeta, MP2's correlation extrapolated from triple and quadruple zeta (both by PySCF), and Psi4's DLPNO-CCSD(T) less its local MP2 in triple zeta, with its normal cut-offs, but for a tight one on pairs and looser ones on triples. The bases are jun-cc-pV(n+d)Z for H, B to F and Al to Cl, cc-pwCVnZ for the d block, and aug-cc-pwCVnZ less its highest diffuse shell for the heavier p block, with core potentials from Cu on. The d block's outer cores and the heavier p block's d shells are correlated, and other cores are frozen. On 14 small reactions of ours, the local approximation was 0.014 eV (0.6% of their mean size) from canonical CCSD(T) on average, and at most 0.04 eV (3%), and bound every complex a little too weakly.", "water": "With outer waters, a water molecule's chemical potential is the step from (H₂O)₁₂ to (H₂O)₁₃, by the means of about 16 searches of each. Without them, it's that of one molecule in the continuum, at 55.34 mol/L.", "properties": "Charges, spins and Wiberg's bond orders are of ωB97M-V's orbitals in SMD, in intrinsic atomic orbitals that are built on the free atoms' Hartree–Fock orbitals. The frontier levels are that calculation's too, where the lowest empty one is often a diffuse state, and the dipole is about the centre of mass.", "tests": "Of 464 species that were searched again with twice the starts, 13 came out over 14 kJ/mol lower with outer waters, which is 2.5 powers of ten in a constant, and 13 as much higher. The largest fall was 25 kJ/mol. Of 925 searches of outer waters on ions that had several, 1 ended over 25 kJ/mol above their middle one, or the lower of two. Such a stray is left out, but wouldn't be noticed in a complex with a ligand, which nearly always has only one. In 189 reactions with no outer waters, ωB97M-V/def2-QZVPPD was 2.9 kJ/mol from the main method on average (4.2% of their free energies' mean size). In 189 reactions with no outer waters, ωB97M-V by Psi4 was 0.9 kJ/mol from the main method on average (1.3% of their free energies' mean size).", "runs": "The runs below include those on rival forms, whose warnings needn't apply to the forms that are used."}, "results": [{"model": "with 12 outer waters", "equation": "[Pt(H₂O)₄]²⁺ + NO₃⁻ ⇌ [Pt(NO₃)(H₂O)₃]⁺ + H₂O", "known_error": "Against 553 binding constants that were measured, or follow from measured constants, ωB97M-V's values with 12 outer waters were 2.5 powers of ten off on average (50% of their mean size), with a mean error of +1.8. The other methods' average misses were: PBE0-D3(BJ) 3.3, r²SCAN-D4 2.9, CCSD(T) 2.5 (on 131). Between like-charged cases that differ only in the ion or the ligand, the 2741 changes were off by 67% of their measured mean size, and 92% of the 1754 of a power of ten or more had the right sign. Within one oxidation state, the 2708 changes were off by 67% of their measured mean size, and 92% of the 1736 of a power of ten or more had the right sign. The check of ωB97M-V, whose marks were 2 powers of ten, 50% and 85%, was missed. For the 270 with a ligand that we class, like this one, as binding by one donor, the mean error was +0.3, with a standard deviation of 1.9. For the 137 with this case's charges, the mean error was +1.3, with a standard deviation of 2.0. For the 27 with this ligand, the mean error was +0.6, with a standard deviation of 1.5. Too few have this ion to give an error for those.", "scatter": "Independent searches of one solute's outer waters scatter by about 6 kJ/mol, which here is a standard deviation of about 1.3 in the value.", "log₁₀ K of binding": {"ωB97M-V": 0.0, "PBE0-D3(BJ)": 0.7, "r²SCAN-D4": 1.6, "CCSD(T)": 1.8}, "agreement": "The 4 methods agree in sign, and span 1.8. They share the structures and the model of the water, whose errors aren't in that spread."}, {"model": "with no outer waters", "equation": "[Pt(H₂O)₄]²⁺ + NO₃⁻ ⇌ [Pt(NO₃)(H₂O)₃]⁺ + H₂O", "known_error": "Against 553 binding constants that were measured, or follow from measured constants, ωB97M-V's values with no outer waters were 9.3 powers of ten off on average (185% of their mean size), with a mean error of +9.3. The other methods' average misses were: PBE0-D3(BJ) 10.0, r²SCAN-D4 10.1, LC-ωPBE-D3(BJ) 10.4, CCSD(T) 9.1 (on 188). Between like-charged cases that differ only in the ion or the ligand, the 2741 changes were off by 121% of their measured mean size, and 93% of the 1754 of a power of ten or more had the right sign. Within one oxidation state, the 2708 changes were off by 120% of their measured mean size, and 93% of the 1736 of a power of ten or more had the right sign. The check of ωB97M-V, whose marks were 2 powers of ten, 50% and 85%, was missed. For the 270 with a ligand that we class, like this one, as binding by one donor, the mean error was +6.9, with a standard deviation of 5.1. For the 137 with this case's charges, the mean error was +7.7, with a standard deviation of 4.2. For the 27 with this ligand, the mean error was +2.0, with a standard deviation of 1.7. Too few have this ion to give an error for those.", "log₁₀ K of binding": {"ωB97M-V": 4.4, "PBE0-D3(BJ)": 5.2, "r²SCAN-D4": 7.1, "LC-ωPBE-D3(BJ)": 4.0, "CCSD(T)": 6.1}, "agreement": "The 5 methods agree in sign, and span 3.1, or 70% of ωB97M-V's value. They share the structures and the model of the water, whose errors aren't in that spread.", "in_another_continuum": {"ωB97M-V in C-PCM": 9.6}}], "free_energy's_parts_kJ_per_mol": {"ωB97M-V energy in a vacuum": -868.5, "ωB97M-V SMD solvation": 834.9, "B3LYP-D4 nuclear motion, with spin and symmetry": 8.5, "total with no outer waters": -25.1, "ωB97M-V change to the model with outer waters": 24.9, "total with 12 outer waters": -0.2}, "species": [{"species": "[Pt(H₂O)₄]²⁺", "spin": "singlet", "spins_tried": ["singlet"], "coordination_number": 4, "shape": "square planar", "bonds_to_the_centre": [{"donor": "H₂O", "B3LYP-D4_lengths_Å": [2.039, 2.04, 2.04, 2.041], "ωB97M-V_bond_orders": [0.38, 0.38, 0.38, 0.38]}], "ωB97M-V_charges_e": {"Pt": 0.98, "H₂O, on average": 0.25}, "most_positive_proton": {"on": "O", "ωB97M-V_charge_e": 0.46, "B3LYP-D4_bond_length_Å": 0.976}, "ωB97M-V_levels_eV": {"highest filled": -10.311, "lowest empty": 0.051}, "ωB97M-V_dipole_D": 0.65, "ωB97M-V_SMD_solvation_energy_kJ_per_mol": -997.2, "CCSD_T1_diagnostic": 0.0139, "B3LYP-D4_zero_point_energy_kJ_per_mol": 272.6, "B3LYP-D4_symmetric_stretch_of_the_bonds_to_the_centre_cm⁻¹": 499, "symmetry_number": 8, "searched": {"relaxations by the learned potential": 264, "constitutions ranked by DFT": 3, "forms that DFT began to relax": 5}, "its_clusters_with_outer_waters": [{"hydrogen_bonds_given_to_the_outer_waters": 8, "hydrogen_bonds_taken_from_them": 1, "ωB97M-V_charge_on_them_e": 0.76, "B3LYP-D4_bonds_to_the_centre_Å": {"H₂O": [2.037, 2.038, 2.044, 2.045]}, "ωB97M-V_chemical_potential_less_that_with_no_outer_waters_kJ_per_mol": -75.3}, {"hydrogen_bonds_given_to_the_outer_waters": 8, "hydrogen_bonds_taken_from_them": 2, "ωB97M-V_charge_on_them_e": 0.74, "B3LYP-D4_bonds_to_the_centre_Å": {"H₂O": [2.038, 2.041, 2.043, 2.046]}, "ωB97M-V_chemical_potential_less_that_with_no_outer_waters_kJ_per_mol": -69.6}, {"hydrogen_bonds_given_to_the_outer_waters": 8, "hydrogen_bonds_taken_from_them": 2, "ωB97M-V_charge_on_them_e": 0.74, "B3LYP-D4_bonds_to_the_centre_Å": {"H₂O": [2.037, 2.042, 2.043, 2.05]}, "ωB97M-V_chemical_potential_less_that_with_no_outer_waters_kJ_per_mol": -62.2}]}, {"species": "NO₃⁻", "spin": "singlet", "ωB97M-V_most_negative_donor's_charge_e": -0.6, "ωB97M-V_levels_eV": {"highest filled": -9.76, "lowest empty": 1.329}, "ωB97M-V_dipole_D": 0.0, "ωB97M-V_SMD_solvation_energy_kJ_per_mol": -255.6, "CCSD_T1_diagnostic": 0.0188, "B3LYP-D4_zero_point_energy_kJ_per_mol": 36.6, "symmetry_number": 6, "searched": {"relaxations by the learned potential": 132, "constitutions ranked by DFT": 1, "forms that DFT began to relax": 1}, "its_clusters_with_outer_waters": [{"hydrogen_bonds_given_to_the_outer_waters": 0, "hydrogen_bonds_taken_from_them": 5, "ωB97M-V_charge_on_them_e": -0.22, "ωB97M-V_chemical_potential_less_that_with_no_outer_waters_kJ_per_mol": 8.0}, {"hydrogen_bonds_given_to_the_outer_waters": 0, "hydrogen_bonds_taken_from_them": 5, "ωB97M-V_charge_on_them_e": -0.22, "ωB97M-V_chemical_potential_less_that_with_no_outer_waters_kJ_per_mol": 6.3}, {"hydrogen_bonds_given_to_the_outer_waters": 0, "hydrogen_bonds_taken_from_them": 6, "ωB97M-V_charge_on_them_e": -0.24, "ωB97M-V_chemical_potential_less_that_with_no_outer_waters_kJ_per_mol": 8.5}]}, {"species": "[Pt(NO₃)(H₂O)₃]⁺", "spin": "singlet", "spins_tried": ["singlet"], "coordination_number": 4, "shape": "square planar", "opposite_each_other": ["H₂O and H₂O", "H₂O and O of NO₃"], "bonds_to_the_centre": [{"donor": "O of NO₃", "B3LYP-D4_lengths_Å": [2.017], "ωB97M-V_bond_orders": [0.41]}, {"donor": "H₂O", "B3LYP-D4_lengths_Å": [2.035, 2.048, 2.05], "ωB97M-V_bond_orders": [0.39, 0.36, 0.36]}], "ωB97M-V_charges_e": {"Pt": 0.96, "NO₃": -0.65, "H₂O, on average": 0.23}, "most_positive_proton": {"on": "O", "ωB97M-V_charge_e": 0.459, "B3LYP-D4_bond_length_Å": 0.976}, "ωB97M-V_levels_eV": {"highest filled": -10.175, "lowest empty": 0.179}, "ωB97M-V_dipole_D": 16.91, "ωB97M-V_SMD_solvation_energy_kJ_per_mol": -387.1, "CCSD_T1_diagnostic": 0.0179, "B3LYP-D4_zero_point_energy_kJ_per_mol": 247.0, "symmetry_number": 2, "searched": {"relaxations by the learned potential": 528, "constitutions ranked by DFT": 17, "forms that DFT began to relax": 10}, "B3LYP-D4_harmonic_wavenumbers_cm⁻¹": "39i 34 81 117 156 172 178 208 214 280 335 337 473 475 498 652 677 741 780 785 807 837 848 946 1046 1300 1522 1582 1593 1597 3383 3685 3691 3723 3753 3757", "B3LYP-D4_atoms_Å": "Pt 0.000 0.000 0.000; O -0.704 0.770 1.727; N -1.372 0.140 2.658; O -1.693 0.803 3.630; O -1.648 -1.058 2.529; O -0.684 -1.901 0.246; O 0.782 -0.646 -1.780; O 0.642 1.921 -0.313; H -1.111 -1.911 1.140; H 0.046 -2.548 0.268; H 0.226 -0.389 -2.540; H 1.671 -0.287 -1.960; H 0.792 2.121 -1.256; H 1.486 2.107 0.139", "its_clusters_with_outer_waters": [{"hydrogen_bonds_given_to_the_outer_waters": 5, "hydrogen_bonds_taken_from_them": 4, "ωB97M-V_charge_on_them_e": 0.46, "B3LYP-D4_bonds_to_the_centre_Å": {"O of NO₃": [2.039], "H₂O": [2.029, 2.032, 2.058]}, "ωB97M-V_chemical_potential_less_that_with_no_outer_waters_kJ_per_mol": -45.5}], "the_first_cluster's_B3LYP-D4_atoms_Å": "Pt 0.000 0.000 0.000; O -1.360 0.960 1.177; N -2.074 0.393 2.111; O -2.842 1.117 2.726; O -1.949 -0.816 2.337; O -0.946 -1.827 0.011; O 1.388 -0.847 -1.219; O 0.881 1.822 -0.136; H -1.452 -1.902 0.845; H -0.266 -2.580 -0.015; H 1.100 -0.688 -2.178; H 2.323 -0.466 -1.106; H 1.033 2.028 -1.111; H 1.780 1.828 0.333; O 3.807 0.025 -0.867; H 4.141 0.522 -1.630; H 3.705 0.691 -0.141; O 0.876 -1.732 2.917; H -0.052 -1.474 2.770; H 1.170 -2.045 2.046; O 0.389 -0.324 -3.549; H 0.744 -0.763 -4.360; H -0.506 -0.708 -3.374; O 3.978 4.257 1.656; H 3.087 4.623 1.895; H 4.251 4.743 0.864; O 1.382 -1.524 -5.802; H 1.809 -0.891 -6.402; H 2.071 -2.179 -5.610; O 0.286 2.666 3.044; H -0.199 2.338 2.268; H 0.952 1.962 3.224; O 1.481 5.039 2.412; H 0.966 5.421 1.684; H 1.031 4.180 2.622; O 0.993 -3.519 -0.305; H 1.520 -2.787 -0.683; H 1.474 -3.802 0.488; O 2.157 0.639 3.403; H 2.654 0.562 4.231; H 1.723 -0.241 3.256; O 1.072 2.234 -2.725; H 0.827 1.360 -3.111; H 1.964 2.420 -3.057; O 3.165 1.732 1.115; H 2.915 1.330 1.983; H 3.522 2.639 1.306; O -1.958 -1.507 -2.738; H -2.744 -0.940 -2.747; H -1.771 -1.658 -1.791"}], "run_times": ["a search by a learned potential (OrbMol-v2, with a cheap continuum), with single points by B3LYP-D4 in C-PCM water in PySCF, 4 runs (3 to 17 atoms): 18 to 277 s each on 8 vCPUs (AMD EPYC, Intel Xeon).", "relaxation of the likeliest forms by B3LYP-D4 in C-PCM water, in PySCF, 3 runs (3 to 13 atoms): 17 to 214 s each on 4 vCPUs (AMD EPYC).", "a search by a learned potential (OrbMol-v2, with a cheap continuum), with single points and forces by B3LYP-D4 in C-PCM water in PySCF, 3 runs (13 to 17 atoms): 95 to 285 s each on 8 vCPUs (AMD EPYC, Intel Xeon).", "vibrations by B3LYP-D4 in C-PCM water, in PySCF, 4 runs (3 to 13 atoms): 5 to 333 s each on 4 vCPUs (AMD EPYC, Intel Xeon).", "def2-TZVPD single points in PySCF, in four functionals in SMD water, and in ωB97M-V also in C-PCM and a vacuum, 9 runs (3 to 14 atoms): 11 to 370 s each on 4 vCPUs (AMD EPYC, Intel Xeon).", "relaxation of the likeliest forms by B3LYP-D4 in C-PCM water, in PySCF, 3 runs (13 to 17 atoms): 69 to 323 s each on 8 vCPUs (AMD EPYC).", "a search of outer waters by a learned potential (OrbMol-v2, with a cheap continuum), 7 runs (40 to 50 atoms): 425 to 708 s each on 32 vCPUs (AMD EPYC, Intel Xeon).", "relaxation with outer waters by B3LYP-D4 in C-PCM water, in PySCF, 7 runs (40 to 50 atoms): 320 to 1,220 s each on 16 vCPUs (AMD EPYC, Intel Xeon).", "vibrations with outer waters by B3LYP-D4 in C-PCM water, in PySCF, 11 runs (40 to 50 atoms): 1,091 to 1,630 s each on 32 vCPUs (AMD EPYC, Intel Xeon).", "def2-TZVPD single points in PySCF, in three functionals in SMD water, 4 runs (49 to 50 atoms): 696 to 1,036 s each on 16 vCPUs (AMD EPYC, Intel Xeon).", "def2-TZVPD single points in PySCF, in three functionals in SMD water, 3 runs (40 atoms): 1,095 to 1,129 s each on 8 vCPUs (Intel Xeon).", "vibrations by B3LYP-D4 in C-PCM water, in PySCF (14 atoms): 180 s on 16 vCPUs (AMD EPYC)."]}